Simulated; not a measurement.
{"formula": "BaSn2S5", "space_group": "Pccn", "property": "relaxed structure and ground state", "method": {"name": "PBE+D3", "program": "dft", "in_general": "The crystal is relaxed with density functional theory in a plane-wave PAW code, using PBE+D3, with spin. That is PBE, a GGA functional, with the D3(BJ) correction for dispersion forces. DFT starts from a learned potential's guess (PET-MAD or PET-OMat) where that lies near the starting structure, and from the starting structure too where the guess goes far. A few collinear magnetic orders are tried wherever a moment survives, and the relaxation keeps the starting symmetry unless such an order lowers it. All this is at 0 K, for perfectly ordered crystals, without zero-point energy, spin–orbit coupling or a Hubbard U."}, "structure": {"cell": {"a": 6.68, "b": 10.674, "c": 11.221}, "sites": [["Ba", "4c", 0.25, 0.25, 0.198], ["Sn", "8e", 0.2461, 0.56, 0.4708], ["S", "4d", 0.25, 0.75, 0.3388], ["S", "8e", 0.0506, 0.5291, 0.6535], ["S", "8e", 0.0722, 0.1383, 0.4381]], "relaxed_in": "PBE+D3", "starting_structure": "a measured one from the Crystallography Open Database", "before_relaxation": {"space_group": "Pccn", "cell": {"a": 6.674, "b": 10.607, "c": 11.394}, "sites": [["Ba", "4c", 0.25, 0.25, 0.198], ["Sn", "8e", 0.2465, 0.5596, 0.4728], ["S", "4d", 0.25, 0.75, 0.3455], ["S", "8e", 0.0501, 0.5292, 0.6492], ["S", "8e", 0.0702, 0.1349, 0.4349]]}}, "values": {"volume_Å3_per_atom": 25.0, "density_g_per_cm3": 4.44, "formation_energy_eV_per_atom": -0.925, "band_gap_eV": 1.51, "least_direct_gap_eV": 1.59, "magnetic_order": "none"}, "measured": ["Measured at an unlisted temperature: a = 6.674 Å, b = 10.607 Å and c = 11.394 Å (Luo et al., Inorganic Chemistry, 2012; COD 4331672). The relaxed volume is 0.8% smaller. In the measured cell, the relaxed fractional coordinates put every atom within 0.08 Å of its measured place."], "notes_on_the_results": {"notes": ["Relaxed BaSn₂S₅: space group Pccn, 32 atoms in the primitive cell, 25.00 Å³ per atom, 4.44 g/cm³", "Neighbours: Ba has 10 S at 3.18 to 3.52 Å. Sn has 5 S at 2.45 to 2.60 Å [SnS₅ trigonal bipyramid]. S1 has 2 Sn at 2.51 Å (108° apart) and 2 Ba at 3.37 Å. S2 has 2 Sn at 2.45 and 2.60 Å (90° apart) and 2 Ba at 3.30 and 3.52 Å. S3 has 2 Sn at 2.47 and 2.55 Å (95° apart) and 2 Ba at 3.18 and 3.37 Å. The shortest Sn–Sn distance is 3.59 Å.", "Formation energy: −0.925 eV per atom, from bcc Ba (space group Im-3m), white Sn (space group I4_1/amd; PBE+D3 puts this form 49 meV per atom lower than grey Sn) and orthorhombic S₈ (space group Fddd).", "Magnetism: no moments survive from a start with parallel spins.", "Band gap (PBE+D3): 1.51 eV, indirect, from a point near k = (0, 0, 0.39) to Γ. At their nearest, the two edges' k-points lie 0.22 Å⁻¹ apart. The least direct gap is 1.59 eV, at Γ. Here k is in the reciprocal axes of the conventional cell."]}, "run_times": {"this_calculation": ["The learned potential PET-MAD, first guess at the structure, which DFT may not use (32 atoms): 12 s on 4 vCPUs (AMD EPYC).", "PBE+D3 single point, 2 runs (32 atoms): 24 s (54 k-points) and 52 s (12 k-points, spin-polarised) on 4 vCPUs (AMD EPYC).", "PBE+D3 relaxation (32 atoms, 12 k-points, 6 steps): 17 s on 16 vCPUs (Intel Xeon).", "PBE+D3 single point with band energies, 2 runs (32 atoms, 12 k-points): 13 s (bands at 15 k-points) and 15 s (bands at 48 k-points) on 16 vCPUs (AMD EPYC).", "PBE+D3 single point with band energies (32 atoms, 12 k-points, bands at 7 k-points): 33 s on 4 vCPUs (AMD EPYC).", "s-dftd3, D3 dispersion energies at several volumes (32 atoms): 1 s on 4 vCPUs (Intel Xeon).", "Together these used 20 vCPU-minutes."]}}